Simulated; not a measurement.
{"material": "amorphous Zn₅₈Ga₃₃In₉ oxide", "family": "amorphous oxide semiconductors", "design": {"base": "Zn", "second": "In", "second_percent": 9, "third": "Ga", "third_percent": 33, "fourth": null, "fourth_percent": 0}, "nominal_atomic_percent": {"Ga": 14.93, "In": 4.07, "O": 54.75, "Zn": 26.24}, "method": "The learned potential PET-MAD-S 1.6 cooled 6 melts of about 100 atoms (starting temperature 2600 to 3300 K) at 58 to 72 K/ps, with its pressure corrected to DFT's, to 45% of their starting temperature, and then to 300 K in a few ps. r²SCAN+rVV10 then relaxed each glass's atoms and volume at 0 K. Springs kept the hot anions from pairing. So fast a quench leaves more disorder than a real glass has, and the composition may really crystallise or unmix. VASP then calculated the cells in r²SCAN+rVV10 at one k-point, without spin. A cell counts as relaxed if no force is over 0.15 eV/Å. A learned potential proposes how the ions follow a strain or a field, and directions in which it slides are pinned. That can leave one cell's modulus a fifth too high. The moduli are Voigt's averages, an upper bound. Neighbours are counted within 1.32 times the cation's usual distance to its three nearest anions, and their means are over the cations. The mean bond length averages each kind of bond's median. The formation energy is from the elements' crystals and molecules, whose runs had their own cutoff and k-meshes, with no correction. The electrons' responses are plain r²SCAN's. ε∞ is from our DFT code, by perturbation theory on a 3×3×3 mesh, with the cells as VASP had relaxed them. The ions' part of κ is VASP's, with Born charges from a finite field at one k-point. The spectrum is VASP's, of independent electrons on a 3×3×3 mesh, with the empty bands raised by HSE06's shift. Tauc's line is fitted where α is 30,000 to 200,000 per cm, and no gap is given where it ends well below the cells' lowest transitions. The index is at 633 nm, from our DFT code's ε∞, with that spectrum's dispersion.", "check_against_measurements": {"summary": "Against measurements on dense films and bulk glasses of oxides and oxynitrides, this method's mean error, and its root-mean-square error in a change, were: density 1% low and 5% (45 cases); Young's modulus 18% low and 21% (29 cases); index 1% high and 3% (34 cases); dielectric constant κ 3% low and 37% (76 cases); Tauc gap 13% low and 23% (31 cases, and 1 with no value). Over amorphous materials of all sorts, they were 1% high and 2% for 50 bond lengths, and 1% high and 13% for 53 coordination numbers. No formation energy or thermal conductivity was compared. Those cases had ε∞ from VASP's finite field at one k-point, so the index and κ with our DFT code's ε∞ haven't been compared with measurements.", "properties": {"density": {"bar": "met", "least_change_taken_as_resolved": "12%"}, "Young's modulus": {"bar": "missed, with an error in a change of 21% (23% among films), against a bar of 11% and 64% for predicting no change", "least_change_taken_as_resolved": "26%"}, "refractive index": {"bar": "missed, with an error in a change of 4.1% among films, against a bar of 3.5% and 19% for predicting no change", "least_change_taken_as_resolved": "7%"}, "dielectric constant κ": {"bar": "missed, with an error in a change of 37% (45% among films), against a bar of 15% and 90% for predicting no change", "least_change_taken_as_resolved": "57%"}, "mean bond length": {"bar": "missed, with an error in a change of 2.7% among films, against a bar of 2% and 22% for predicting no change", "least_change_taken_as_resolved": "4%"}, "mean coordination number": {"bar": "missed, with an error in a change of 13% (15% among films), against a bar of 10% and 69% for predicting no change", "least_change_taken_as_resolved": "17%"}}}, "density_g_per_cm3": {"mean": 5.547, "standard_error": 0.018, "cells": 6}, "youngs_modulus_gpa": {"mean": 91.846, "standard_error": 2.722, "cells": 5}, "refractive_index": {"mean": 2.045, "standard_error": 0.008, "cells": 4}, "static_dielectric_constant": {"mean": 12.834, "standard_error": 0.789, "cells": 4}, "mean_coordination": {"mean": 4.376, "standard_error": 0.016, "cells": 6}, "mean_bond_length_angstrom": {"mean": 1.969, "standard_error": 0.002, "cells": 6}, "formation_energy_ev_per_atom": {"mean": -1.735, "standard_error": 0.005, "cells": 6}, "reuss_lower_bound_on_youngs_modulus_gpa": 82.306, "neighbours": {"Ga": {"O": {"number": 4.344, "median_distance_angstrom": 1.878}}, "In": {"O": {"number": 5.417, "median_distance_angstrom": 2.156}}, "O": {"Ga": {"number": 1.192, "median_distance_angstrom": 1.878}, "In": {"number": 0.396, "median_distance_angstrom": 2.156}, "Zn": {"number": 2.027, "median_distance_angstrom": 1.986}}, "Zn": {"O": {"number": 4.236, "median_distance_angstrom": 1.986}}}, "notes_on_the_results": {"remarks": ["Cell 1 gave no elastic constants. They came out unstable, which this method's noise can cause.", "HSE06's highest filled and lowest empty levels at Γ, which may be a defect's, lie 2.47, 2.76, 2.54, 2.55 eV apart in the cells. It puts the six levels on each side of the gap 1.26 eV further apart, on average, than r²SCAN does.", "No Tauc gap is given, since the fitted line ends below the cells' lowest transitions.", "The cells' own indices are 2.029, 2.038, 2.067, 2.046, and those cells' mean density is 5.557 g/cm³."]}, "run_times": ["r²SCAN response to a field in our DFT code, 4 runs (95 to 104 atoms): 25 to 34 s each on one H100."]}